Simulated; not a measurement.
{"formula": "Ge3SiO8", "space_group": "P3_221", "property": "point defect", "of": {"defect": "interstitial Si"}, "method": {"name": "HSE06 supercell at one k-point, with the atoms relaxed from where r²SCAN left them after a search in PBEsol, and corrected for its size, with r²SCAN's changes of energy in a larger supercell of 144 atoms", "program": "VASP 6.6.1, with our DFT code for the band gap and the permittivities, and pydefect 0.10.1 for the correction", "known_error": "This sort of defect wasn't checked systematically, but donors' levels deeper than 0.1 eV were 0.3 eV from measured ones on average, and anion vacancies' 0.5 eV; those tests had no larger supercell and no relaxation in the hybrid."}, "notes": ["Charges from +4 to 0 were calculated, in a supercell of 72 atoms whose images lie 9.9 Å apart. There, at one mean-value k-point, away from Γ, VASP relaxed 76 defect structures with PBEsol, and then, with r²SCAN, the best at each charge that the defect held. A relaxation stops, often at its first step in the second functional, once it is predicted to gain under 4 meV more in the first or 8 meV in the second, and that gain is counted. One that runs out of steps may have up to 50 meV left. The size correction (after Kumagai and Oba) uses a static permittivity of 5.5 to 5.7 by axis.", "The remaining notes are on the crystal's structure and ground state.", "The gap in r²SCAN is typically 20 to 30% too narrow, by our tests."], "caution": "Some of these results are doubtful; see the notes after them.", "values": {"host_band_gap_eV": 5.94, "stable_charges": [4, 3, 2, 0], "further_charges_may_be_stable": true, "transition_levels": [{"charges": "+4/+3", "above_valence_band_eV": 1.34, "below_conduction_band_eV": 4.6}, {"charges": "+3/+2", "above_valence_band_eV": 1.69, "below_conduction_band_eV": 4.26}, {"charges": "+2/0", "above_valence_band_eV": 3.22, "below_conduction_band_eV": 2.72}]}, "structure": {"cell": {"a": 9.944, "c": 5.6}, "sites": [["Ge", "3a", 0.2703, 0, "2/3"], ["Ge", "6c", 0.2274, 0.73, 0.0142], ["Si", "3a", 0.7774, 0, "2/3"], ["O", "6c", 0.0523, 0.7101, 0.109], ["O", "6c", 0.0579, 0.1987, 0.0944], ["O", "6c", 0.1476, 0.4494, 0.4339], ["O", "6c", 0.1943, 0.5485, 0.9233]], "relaxed_in": "r²SCAN", "starting_structure": "an ordered model of a disordered alloy, made by putting other elements into a structure from the Materials Project or the Crystallography Open Database and relaxing it with the learned potential PET-OMat"}, "ground_state": {"method": "r²SCAN", "program": "our DFT code", "energy_above_hull_meV_per_atom": 51, "magnetic_order": "none"}, "notes_on_the_results": {"notes": ["VASP then relaxed the perfect cell and five of the defect's structures in HSE06, on the same lattice. The perfect cell's atoms moved by up to 0.02 Å, which gained 0.06 eV, and the defect's structures were given the same moves beforehand. The valence-band top is the perfect cell's highest level, moved by r²SCAN's step from its k-point to the true top. The gap of 5.94 eV is HSE06's by our DFT code on r²SCAN's structure, plus the 0.09 eV by which relaxing widened it at the cell's k-point.", "With r²SCAN, VASP also relaxed the states that are stable or nearly so in a larger supercell, of 144 atoms whose images lie 11.4 Å apart, and corrected them likewise. That changed their energies by +0.17 eV at +4, +0.78 eV at +3, +0.68 eV at +2, +0.16 eV at +1 and −0.04 eV at 0. HSE06 wasn't run in that cell, and its energies at those charges are given the same changes. A still larger cell might move a level by up to as much again, either way.", "As the Fermi level rises through the gap, the defect's charge goes from +4 to +3, then +2, then 0. (+4/+3) lies 1.34 eV above the valence-band top and 4.60 eV below the conduction-band bottom. (+3/+2) lies 1.69 eV above the valence-band top and 4.26 eV below the conduction-band bottom. (+2/0) lies 3.22 eV above the valence-band top and 2.72 eV below the conduction-band bottom. It takes more than one electron at once (negative U), and there the charge +1 lies 0.18 eV higher. No negative state was found to be stable in the gap.", "Counting from the valence-band top, the study from r²SCAN's energies, in HSE06's gap of 5.85 eV on r²SCAN's structure, has (+4/+3) at 1.18 eV; (+3/+2) at 1.80 eV; (+2/0) at 3.13 eV.", "At a charge of +2, it has 4 O at 1.60 to 1.73 Å, and one Ge atom has moved 2.1 Å away from it. At a charge of +3, with one unpaired electron and 63% of the atoms' spin on one Ge and one O, it has 4 O at 1.61 to 1.71 Å, and one Ge atom has moved 2.1 Å away from it. At a charge of 0, it has 4 O at 1.58 to 1.63 Å, and one Ge atom has moved 1.9 Å away from it. At a charge of +4, it has 4 O at 1.63 to 1.98 Å, and 2 Ge atoms have moved 1.1 to 1.2 Å off their sites.", "The defect's own relaxation in HSE06 gained 0.05 eV at +4, 0.07 eV at +3, 0.11 eV at +2, 0.04 eV at +1 and 0.04 eV at 0.", "The following capture's numbers are only for information, and aren't settled, since one of its two states isn't counted as stable. At a charge of 0 the defect can capture a hole from the valence-band top, which frees 3.04 eV. Its luminescence isn't settled, since the run at a charge of +1 with the atoms held didn't finish. This capture is at the level (+1/0), 3.04 eV above the valence-band top and 2.90 eV below the conduction-band bottom. That isn't among the levels above, since the state at a charge of +1 misses being stable by 0.18 eV where it comes nearest. In that state, with one unpaired electron and 50% of the atoms' spin on one Ge, it has 4 O at 1.57 to 1.67 Å, and one Ge atom has moved 1.9 Å away from it.", "At a charge of 0 at least one starting structure didn't settle, or rearranged the whole cell, and is left out. No run was made at a negative charge, since the search stops where PBEsol shows no level of the defect's own for more electrons, so such a state isn't ruled out.", "Each charge's spin was chosen at a k-point that splits degenerate levels, and in PBEsol unless another came close there, so a higher one may be the true one. Only its likeliest places were calculated, so a lower one may have been missed. At a charge of +2 and +3 it has pushed one Ge so far that it may have taken that atom's site, and left that atom as the interstitial. The two may then cost less apart. At a charge of +2 the larger supercell changed the energy by far more than is usual, so the two cells may have relaxed to different structures, and the energies and levels there are less sure. Only the nearest neighbours are listed, so longer bonds may be left out.", "HSE06 often makes so wide a gap too narrow, by a few tenths of an eV or, in the widest, by over 2 eV, so levels may lie further from one edge or both than is given, and one just inside the true gap may be missed."]}, "run_times": {"this_property": ["Our DFT code, r²SCAN single point (36 atoms, 36 k-points): 34 s on 4 vCPUs (Intel Xeon 6975P-C).", "Our DFT code, HSE06 single point with band energies (36 atoms, 16 k-points, bands at 2 k-points): 92 s on 16 vCPUs (AMD EPYC).", "Our DFT code, r²SCAN single point with band energies (36 atoms, 36 k-points, bands at 4 k-points): 26 s on 4 vCPUs (AMD EPYC).", "Our DFT code, r²SCAN DFPT Γ-point phonons, permittivity and Born charges with their ground state (36 atoms, 36 k-points, further k-points of its own for the field's response): 3.3 min on 16 vCPUs (AMD EPYC).", "pydefect, finite-size charge corrections, 65 runs: 2 to 4 s each on 4 vCPUs, summing to 2.6 min.", "Its runs, timed or not, include those on the perfect crystal, and the semilocal search for the defect's structures."]}}